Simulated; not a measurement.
{"formula": "Zr4Fe7Ge6", "space_group": "Im-3m", "property": "electric field gradients and quadrupole couplings", "method": {"name": "r²SCAN", "program": "dft", "known_error": "In our tests on 74 crystals, none a known magnet or with a U, 83 quadrupole couplings lay typically 10% from the measured ones, but small ones can be far off, and in four salts with nearly degenerate d orbitals Fe's Mössbauer splittings were mostly 1.6 to 3 times too large."}, "notes": ["The gradients are for atoms at rest. Vzz is the tensor's principal value of largest size. A coupling is the size of eQVzz/h, for the isotope's tabulated quadrupole moment Q (Stone, IAEA, INDC(NDS)-0833, 2021). A site's number counts its element's sites in the structure's order.", "The remaining notes are on the crystal's structure and ground state.", "r²SCAN puts the magnetic metals Cr, Fe and Co too low in energy beside many of their compounds, so one that has been made can seem unstable, most of all where that element is among its competing phases.", "r²SCAN can give a metal moments that are too large, or that the real one lacks, and can choose the wrong order."], "caution": "Some of these results are doubtful; see the notes after them.", "values": {"sites": {"Zr": {"Vzz_1e21_V_per_m2": 11.9, "asymmetry": 0.02, "isotope": "91Zr", "quadrupole_coupling_size_MHz": 50.8, "highest_NQR_line_MHz": 15.3}, "Fe1": {"Vzz_1e21_V_per_m2": 1.72, "asymmetry": 0.82}, "Fe2": {"Vzz_1e21_V_per_m2": -1.39, "asymmetry": 0.1}, "Ge": {"Vzz_1e21_V_per_m2": 6.93, "asymmetry": 0.14, "Vzz_axis": "along ⟨100⟩ (towards a neighbouring Fe)", "isotope": "73Ge", "quadrupole_coupling_size_MHz": 32.8, "highest_NQR_line_MHz": 5.46}}}, "structure": {"cell": {"a": 8.007}, "sites": [["Zr", "8c", 0.25, 0.25, 0.25], ["Fe", "2a", 0, 0, 0], ["Fe", "12d", 0.25, 0, 0.5], ["Ge", "12e", 0.3158, 0, 0]], "relaxed_in": "r²SCAN", "starting_structure": "a calculated one from the Alexandria database"}, "ground_state": {"method": "r²SCAN", "program": "dft", "energy_above_hull_meV_per_atom": 71, "magnetic_order": "antiferromagnetic"}, "notes_on_the_results": {"notes": ["Among the atoms of Ge, Vzz lies along 3 different directions.", "By Löwdin's projections, Ge's p orbital along the axis of Vzz holds 0.99 electrons, and the two across it 1.12 each on average. These counts move charge from anions to cations, so they compare only between sites with like neighbours, and to about 0.03 electron. In our tests an imbalance of under 0.2 electron followed the gradient poorly.", "At Zr, Fe1 and Fe2, a coarser mesh of k-points may change the gradient by up to a quarter, or by 0.04 × 10²¹ V/m² where it is small.", "The gradients are those of the magnetic state, whose order, uneven filling of the orbitals or slight distortion can give a site a gradient or an asymmetry that the structure's symmetry forbids. Where it makes a site's atoms differ, the largest is given. Vzz runs from +5.88 to +6.93 at Ge and from −1.39 to +1.03 at Fe2. An NQR line leaves out the hyperfine field of that order, which would split it.", "Where the asymmetry is near 1, Vzz's sign and axis say little.", "The remaining notes are on the crystal's structure and ground state.", "A non-collinear magnetic order, of which none was calculated, is likely to be lower.", "In its magnetic order, a distortion strains the crystal by up to 0.4% and shifts atoms by up to 0.01 Å, which is averaged out in the structure that is given."]}, "run_times": {"this_property": ["r²SCAN single point with electric field gradients, 2 runs (34 atoms, spin-polarised): 52 s (96 k-points) and 1.8 min (200 k-points) on 16 vCPUs (AMD EPYC).", "r²SCAN single point (34 atoms, 256 k-points, spin-polarised): 2.4 min on 16 vCPUs (AMD EPYC).", "Together these used 81 vCPU-minutes."]}}